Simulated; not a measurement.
{"formula": "SrCaSn", "space_group": "F-43m", "property": "spin–orbit splittings at the band edges", "method": {"name": "r²SCAN with spin–orbit coupling", "program": "dft", "known_error": "In our tests on 11 semiconductors with no atom heavier than tellurium, r²SCAN's split-off energies were typically 5% under the measured ones (in Carrier and Wei, arXiv:cond-mat/0403409), while its gaps are usually too narrow, and its spin splittings have had only one test against measurement (Sakano et al., arXiv:1205.3005)."}, "notes": ["The bands, and so the gap, were made self-consistent with spin–orbit coupling, with no atom moved."], "values": {"r²SCAN_gap_without_the_coupling_eV": 0.84, "r²SCAN_gap_with_the_coupling_eV": 0.76, "valence_top_at": "X", "conduction_bottom_at": "X", "valence_spin_splitting_meV": 0, "valence_spin_splitting_coefficient_α_eV_Å": 0.11, "conduction_spin_splitting_meV": 0, "conduction_spin_splitting_coefficient_α_eV_Å": 0.05}, "structure": {"cell": {"a": 7.784}, "sites": [["Sr", "4a", 0, 0, 0], ["Ca", "4b", 0.5, 0.5, 0.5], ["Sn", "4c", 0.25, 0.25, 0.25]], "relaxed_in": "r²SCAN", "starting_structure": "a calculated one from the Open Quantum Materials Database"}, "ground_state": {"method": "r²SCAN", "program": "dft", "energy_above_hull_meV_per_atom": 74, "magnetic_order": "none"}, "notes_on_the_results": {"notes": ["Without the coupling, neither edge is a threefold level that lies clear of the other bands, so no split-off energy is given.", "Spins at the valence edge: the band's two branches lie within 1 meV of each other. Near X they part by 2αk, with a linear coefficient α of 0.11 eV Å across [1 0 0] and next to nothing along it. The two branches carry next to no spin.", "Spins at the conduction edge: the band's two branches lie within 1 meV of each other. Near X they part by 2αk, with a linear coefficient α of 0.05 eV Å across [1 0 0] and next to nothing along it. The spins turn the opposite way to k as k goes round the point, in Dresselhaus's pattern. Their component along any one axis makes up at most 50% of their squared length, with each direction of k weighted by its splitting squared. The points that are equivalent to it, or nearly, have other axes, and over them all the share is 33%. Rashba's pattern makes up 0% of the spins' squared length, with the same weights.", "The remaining notes are on the crystal's structure and ground state.", "The crystal lies 74 meV per atom above another structure of this formula, a measured one (COD 1528699) in space group Pnma.", "At its size, the gap in r²SCAN is typically 20 to 40% too narrow, by our tests, and can be under half the real one."]}, "run_times": {"this_property": ["r²SCAN+SOC single point with band energies (3 atoms, 5×5×5 k-mesh, with a search for the band edges over many further k-points): 25 s on 4 vCPUs (Intel Xeon)."]}}